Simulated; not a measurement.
{"formula": "Cs2Sr2BiAs", "space_group": "P4mm", "property": "effective masses", "method": {"name": "r²SCAN+rVV10 without spin–orbit coupling or phonons, as the bare bands' conductivity masses, averaged over each edge's carriers at 300 K", "program": "The DFT code and BoltzTraP2 26.3.1", "known_error": "Without spin–orbit coupling, masses in compounds of Tl, Pb, Bi, Po or At can be far off, and in our tests on two lead chalcogenides were about four times the measured ones or more."}, "notes": ["A carrier's mass is the harmonic mean over directions.", "The distance to the next band is the least at one k-point, among the states within 0.1 eV of the edge.", "Spin–orbit coupling on its heavy atoms can change the masses markedly.", "Spin–orbit coupling splits a degenerate valence top, and can make the holes' density-of-states mass lighter.", "The remaining notes are on the crystal's structure and ground state.", "Without spin–orbit coupling, the gap in r²SCAN+rVV10 of a compound of Pb, Bi or Po can be far wider than the real one, as it is in PbTe and Bi₂Te₃.", "With spin–orbit coupling a gap in r²SCAN+rVV10 is usually too narrow, so it needn't be nearer the real one than the gap without."], "structure": {"cell": {"a": 5.572, "c": 8.637}, "sites": [["Cs", "1a", 0, 0, 0], ["Cs", "1b", 0.5, 0.5, 0.2515], ["Sr", "2c", 0.5, 0, 0.6469], ["Bi", "1a", 0, 0, 0.4314], ["As", "1b", 0.5, 0.5, 0.8159]], "relaxed_in": "r²SCAN+rVV10", "starting_structure": "a calculated one from the Open Quantum Materials Database"}, "values": {"electron_mass_mₑ": 0.22, "electron_masses_by_direction_mₑ": {"in the ab plane": 0.21, "along c": 0.26}, "electron_density_of_states_mass_mₑ": 0.22, "effective_density_of_conduction_states_at_300_K_per_cm3": 2.6e+18, "conduction_bottom_at": "Γ", "distance_to_the_next_conduction_band_eV": 0.42, "hole_mass_mₑ": 1.5, "hole_masses_by_direction_mₑ": {"in the ab plane": 1.2, "along c": 2.3}, "hole_density_of_states_mass_mₑ": 3.9, "effective_density_of_valence_states_at_300_K_per_cm3": 2e+20, "valence_top_at": "Γ", "distance_to_the_next_valence_band_eV": 0.0}, "ground_state": {"method": "r²SCAN+rVV10", "program": "dft", "energy_above_hull_meV_per_atom": 19, "magnetic_order": "none"}, "notes_on_the_results": {"notes": ["Two bands meet at the valence top, to within 5 meV."]}, "run_times": {"this_property": ["r²SCAN+rVV10 single point with band energies, 2 runs (6 atoms, 36 k-points): 7 s (bands at 30 k-points) and 8 s (bands at 1 k-point) on 4 vCPUs.", "r²SCAN+rVV10 single point with band energies, 5 runs (6 atoms, 36 k-points): from 4 s (bands at 151 k-points) to 13 s (bands at 143 k-points) on 16 vCPUs, summing to 47 s.", "BoltzTraP2, band interpolation and Boltzmann transport (6 atoms, 6 bands, 546 irreducible k-points): 12 s on 4 vCPUs (Intel Xeon).", "Together these used 14 vCPU-minutes."]}}